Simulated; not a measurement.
{"formula": "Y2IrGa6", "space_group": "C2/m", "property": "electric field gradients and quadrupole couplings", "method": {"name": "r²SCAN", "program": "dft", "known_error": "These runs use's own PAW data, which differ from the ground state's."}, "notes": ["The gradients are for atoms at rest. Vzz is the tensor's principal value of largest size. A coupling is the size of eQVzz/h, for the isotope's tabulated quadrupole moment Q (Stone, IAEA, INDC(NDS)-0833, 2021). A site's number counts its element's sites in the structure's order.", "Spin–orbit coupling is left out, which can move the gradients at and beside Ir. In our tests it moved some heavy elements' by next to nothing, and Bi's in Bi₂Se₃ by over half."], "caution": "Some of these results are doubtful; see the notes after them.", "values": {"sites": {"Y": {"Vzz_1e21_V_per_m2": -3.98, "asymmetry": 0.44}, "Ir": {"Vzz_1e21_V_per_m2": 8.13, "asymmetry": 0.01, "Vzz_axis": "at 55° to its shortest bond (to Ga)", "isotope": "191Ir", "quadrupole_coupling_size_MHz": 160, "highest_NQR_line_MHz": 80.2}, "Ga1": {"Vzz_1e21_V_per_m2": 4.7, "asymmetry": 0.26, "isotope": "69Ga", "quadrupole_coupling_size_MHz": 19.4, "highest_NQR_line_MHz": 9.83}, "Ga2": {"Vzz_1e21_V_per_m2": -6.83, "asymmetry": 0.6, "isotope": "69Ga", "quadrupole_coupling_size_MHz": 28.2, "highest_NQR_line_MHz": 15.0}}}, "structure": {"cell": {"a": 10.341, "b": 5.59, "c": 5.794, "beta": 99.06}, "sites": [["Y", "4i", 0.3543, 0, 0.1476], ["Ir", "2a", 0, 0, 0], ["Ga", "4i", 0.1587, 0, 0.7041], ["Ga", "8j", 0.1165, 0.2606, 0.3312]], "relaxed_in": "r²SCAN", "starting_structure": "a calculated one from the Alexandria database"}, "ground_state": {"method": "r²SCAN", "program": "dft", "energy_above_hull_meV_per_atom": 103, "magnetic_order": "none"}, "notes_on_the_results": {"notes": ["By Löwdin's projections in the DFT code, Ir's d orbitals hold 8.07 electrons, and dxy + dx²−y² − (dxz + dyz)/2 − dz² is +0.03, with z along the axis of Vzz. These counts move charge from anions to cations, so they compare only between sites with like neighbours, and to about 0.03 electron. A positive imbalance makes Vzz more positive, but uneven p orbitals, which aren't counted, often outweigh it.", "The gradient at Ir is less sure than the known error says.", "At Y, Ga1 and Ga2, a coarser mesh of k-points may change the gradient by up to a quarter, or by 0.04 × 10²¹ V/m² where it is small."]}, "run_times": {"this_property": ["r²SCAN single point with electric field gradients (9 atoms, 2,475 k-points): 34 s on 16 vCPUs (Intel Xeon).", "r²SCAN single point with electric field gradients on a coarser k-mesh as a check (9 atoms, 1,200 k-points): 82 s on 4 vCPUs (Intel Xeon).", "r²SCAN single point (9 atoms, 560 k-points): 9 s on 16 vCPUs (AMD EPYC).", "Together these used 17 vCPU-minutes."]}}